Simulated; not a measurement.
{"formula": "CaV2O4", "space_group": "P2_1/c", "property": "dielectric response", "method": {"name": "r²SCAN+U (U = 1 eV on V) finite displacements for the vibrations and the Born charges, by forces and Berry phases, and HSE06 perturbation theory for the electronic permittivity, at 0 K, in its magnetic order", "program": "dft", "known_error": "In our tests of this method on magnetic insulators in which HSE06 gave a value, most of them with a U, the electronic permittivity was typically 5% from the measured one (12 crystals, whose mean errors reached 10%), and the static one typically 7% (15, many measured at room temperature, whose mean errors reached 21%)."}, "notes": ["Perturbation theory here doesn't take r²SCAN with spin, so the electronic permittivity is HSE06's, on the same structure.", "The indices and the reflectance, at normal incidence, hold well below the gap and above the vibrations, and the polarisability is by Clausius and Mossotti's relation. A single permittivity is a mean over directions, and the single index and the reflectance follow from the mean electronic permittivity. The principal indices are listed lowest first, and the birefringence is their spread.", "Tensors have x along a and y in the plane of a and b, and a Born tensor is that of the atom at its site's listed position, with a row for each direction of the field. An element's sites are numbered in the structure's order.", "The listed frequencies are harmonic, at Γ and transverse, with each degenerate set given once. Stability away from Γ wasn't calculated.", "The remaining notes are on the crystal's structure and ground state.", "In our tests on oxides, the gap in r²SCAN with a U missed measured ones by 0.5 eV on average, and was about as often too wide as too narrow.", "r²SCAN+U can choose the wrong magnetic order, or give one to a crystal that really has none.", "With a U, an order of the d orbitals can distort a crystal far more than it really does."], "caution": "Some of these results are doubtful; see the notes after them.", "values": {"static_permittivity": 14.1, "electronic_permittivity": 4.69, "ionic_permittivity": 9.4, "refractive_index": 2.17, "principal_refractive_indices": [2.111, 2.192, 2.194], "birefringence": 0.083, "reflectance_below_the_gap": 0.136, "electronic_polarisability_Å3_per_formula_unit": 9.76, "static_permittivity_tensor": [[12.4, 0, 0.6], [0, 15.3, 0], [0.6, 0, 14.6]], "electronic_permittivity_tensor": [[4.77, 0, 0.11], [0, 4.81, 0], [0.11, 0, 4.5]], "born_charges_e": [{"site": "Ca", "mean": 2.58, "tensor": [[2.3, -0.05, 0.03], [-0.01, 2.61, 0.02], [0, 0.07, 2.84]]}, {"site": "V1", "mean": 3.48, "tensor": [[3.43, 0, 0.19], [0.07, 4.1, 0.28], [0.49, 0.04, 2.9]]}, {"site": "V2", "mean": 3.37, "tensor": [[3.52, -0.44, 0.17], [-0.66, 3.16, 0.63], [0.1, 0.61, 3.42]]}, {"site": "O1", "mean": -2.37, "tensor": [[-2.25, -0.22, -0.03], [-0.34, -3.12, -0.51], [-0.15, -0.51, -1.74]]}, {"site": "O2", "mean": -2.34, "tensor": [[-2.23, -0.12, 0], [0.18, -2.63, 0.31], [-0.13, -0.04, -2.16]]}, {"site": "O3", "mean": -2.34, "tensor": [[-2.35, 0.22, 0.05], [0.27, -2.45, -0.36], [0.02, -0.08, -2.22]]}, {"site": "O4", "mean": -2.38, "tensor": [[-2.42, 0.15, -0.42], [0.03, -1.68, -0.07], [-0.32, -0.11, -3.04]]}], "infrared_active_frequencies_cm-1": [118, 129, 134, 135, 148, 168, 185, 188, 196, 233, 239, 270, 270, 289, 316, 322, 337, 352, 378, 381, 389, 410, 420, 427, 428, 442, 442, 462, 463, 472, 475, 486, 504, 561, 568, 628, 639, 668, 669], "permittivity_that_each_adds": [0.05, 0.06, 0.03, 0.0, 0.06, 0.03, 0.0, 0.12, 0.18, 0.16, 0.28, 0.64, 1.15, 0.03, 0.07, 0.01, 0.1, 0.23, 0.1, 0.74, 1.11, 0.98, 0.02, 0.13, 0.01, 1.21, 0.02, 0.2, 0.03, 0.05, 0.21, 0.95, 0.41, 0.0, 0.01, 0.01, 0.01, 0.01, 0.0], "other_optical_frequencies_cm-1": [122, 153, 165, 180, 186, 188, 194, 205, 211, 217, 225, 232, 279, 287, 302, 303, 312, 314, 370, 378, 384, 388, 423, 429, 436, 437, 444, 446, 448, 467, 472, 473, 477, 481, 506, 536, 548, 587, 607, 631, 669, 680], "highest_polar_longitudinal_frequency_cm-1": 728}, "structure": {"cell": {"a": 3.021, "b": 10.671, "c": 9.198, "beta": 90.84}, "sites": [["Ca", "4e", 0.2404, 0.154, 0.244], ["V", "4e", 0.2499, 0.1118, 0.5664], ["V", "4e", 0.2563, 0.6048, 0.581], ["O", "4e", 0.2225, 0.2188, 0.9782], ["O", "4e", 0.2484, 0.5725, 0.0819], ["O", "4e", 0.2583, 0.5253, 0.3835], ["O", "4e", 0.271, 0.6632, 0.7907]], "relaxed_in": "r²SCAN+U (U = 1 eV on V)", "starting_structure": "a measured one from the Crystallography Open Database"}, "ground_state": {"method": "r²SCAN+U", "program": "dft", "energy_above_hull_meV_per_atom": 0, "magnetic_order": "antiferromagnetic"}, "notes_on_the_results": {"notes": ["Of the 9.40 that the ions add to the mean permittivity, 1.21 comes from the vibration at 442 cm⁻¹ (kinetic energy 79% O and 18% V), 1.15 from that at 270 cm⁻¹ (51% Ca, 28% O and 20% V) and 1.11 from that at 389 cm⁻¹ (68% O and 31% V). The lowest vibration that adds 0.1 or more is at 188 cm⁻¹ (45% Ca, 42% V and 13% O), and adds 0.12. The polar vibrations' mean frequency, weighted by what each adds and taken over inverse squares, is 327 cm⁻¹.", "The lowest optical vibration's kinetic energy is 61% V, 22% O and 17% Ca, and the highest one's 87% O and 11% V.", "Where the gap without exact exchange is narrow or closed, as it is here, HSE06's electronic permittivity can be far off.", "The structure's symmetry forbids piezoelectricity.", "For comparison, the crystal was relaxed again and calculated wholly in PBEsol, with a U of 2.4 eV on V. Its volume there is 1.3% smaller. That gives a mean electronic permittivity of 6.01 and a static one of 15.7, with the lowest vibration at 108 cm⁻¹. That relaxation, and any run in PBEsol with phonons or Berry phases, count in this record's times, but not in its values.", "The remaining notes are on the crystal's structure and ground state.", "The crystal's relaxation began in space group Pnma with 28 atoms in the primitive cell, and didn't keep that symmetry."]}, "run_times": {"this_property": ["r²SCAN+U finite-difference Γ-point phonons with their ground state (56 atoms, 45 k-points, spin-polarised): 6.5 h on 16 vCPUs (AMD EPYC).", "r²SCAN+U single point with Berry-phase polarisation, 43 runs (56 atoms, 96 k-points, spin-polarised): 6.4 to 31 min each on 32 vCPUs, summing to 7.7 h.", "HSE06 single point (56 atoms, 12 k-points, spin-polarised): 56 min on 16 vCPUs (Intel Xeon).", "HSE06 DFPT permittivity and Born charges with their ground state (56 atoms, 12 k-points, spin-polarised): 3.5 h on 32 vCPUs (AMD EPYC).", "PBEsol+U single point, 3 runs (56 atoms, spin-polarised): from 70 s (20 k-points) to 2.6 min (72 k-points) on 16 vCPUs, summing to 5.2 min.", "PBEsol+U search for the lowest filling of the orbitals (56 atoms, 4 k-points, spin-polarised, light settings): 8.6 min on 4 vCPUs (Intel Xeon).", "PBEsol+U relaxation (56 atoms, 20 k-points, spin-polarised, 7 steps): 2.8 min on 16 vCPUs (AMD EPYC).", "PBEsol+U single point with band energies, 3 runs (56 atoms, 72 k-points, spin-polarised): from 1.8 min (bands at 45 k-points) to 5.5 min (bands at 70 k-points) on 16 vCPUs, summing to 11 min.", "PBEsol+U DFPT Γ-point phonons, permittivity and Born charges with their ground state (56 atoms, 45 k-points, 96-point k-mesh for the field's response in a reduced basis, spin-polarised): 7.9 h on 32 vCPUs (AMD EPYC).", "Together these used 737 vCPU-hours."]}}